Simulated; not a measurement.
{"material": "amorphous Si₅₁Ba₃₁Ge₁₁B₇ oxide", "nominal_atomic_percent": {"B": 2.64, "Ba": 11.68, "Ge": 4.14, "O": 62.34, "Si": 19.21}, "how_its_cells_were_made": "The learned potential PET-MAD-S 1.6 cooled 6 melts of about 99 atoms (starting temperature 4200 to 4500 K) at 110 to 120 K/ps, with its pressure corrected to DFT's, to 45% of their starting temperature, and then to 300 K in a few ps. VASP, in r²SCAN+rVV10 without spin, then relaxed each glass's atoms and volume at 0 K. Springs kept the hot anions from pairing. So fast a quench leaves more disorder than a real glass has, and the composition may really crystallise or unmix.", "cell": "Number 1 of 6. One cell's values scatter about the glass's.", "atoms_in_the_cell": {"B": 2, "Ba": 12, "Ge": 4, "O": 61, "Si": 19}, "structure": {"method": "A learned potential's quench, last relaxed in r²SCAN+rVV10 by our DFT code.", "cubic_cell_side_angstrom": 11.576, "positions_angstrom": {"B": [[11.12, 4.45, 11.14], [3.95, 3.21, 10.07]], "Ba": [[6.55, 1.3, 1.88], [5.97, 3.5, 7.19], [5.34, 0.02, 9.36], [1.26, 10.9, 5.38], [9.15, 5.39, 8.74], [1.7, 6.23, 4.3], [10.02, 4.07, 2.6], [5.31, 7.14, 10.39], [5.99, 5.27, 2.58], [5.25, 8.07, 6.34], [11.14, 10.4, 9.98], [8.49, 8.65, 0.97]], "Ge": [[8.24, 5.57, 5.43], [8.62, 10.64, 6.13], [0.59, 8.5, 1.13], [4.94, 0.45, 5.78]], "O": [[5.51, 9.06, 3.8], [2.03, 5.06, 8.63], [10.96, 8.13, 0.02], [3.55, 9.14, 2.06], [1.01, 0.11, 2.2], [11.35, 4.75, 4.89], [1.31, 1.92, 8.82], [7.92, 4.72, 4.0], [8.69, 0.61, 5.39], [4.34, 9.58, 11.01], [10.33, 10.9, 0.92], [11.27, 3.23, 7.22], [4.27, 2.49, 9.0], [7.25, 3.78, 9.33], [8.54, 6.01, 1.64], [6.05, 0.82, 7.02], [6.53, 8.79, 8.56], [11.55, 3.12, 10.78], [8.69, 9.43, 10.09], [2.68, 3.22, 10.68], [4.5, 5.95, 8.01], [5.63, 7.6, 1.52], [9.17, 4.3, 6.34], [1.76, 9.53, 0.25], [4.1, 7.0, 3.67], [7.83, 6.4, 10.7], [7.48, 10.47, 2.65], [3.36, 11.52, 0.97], [4.24, 2.12, 5.43], [6.4, 1.76, 10.96], [2.72, 4.86, 1.88], [0.07, 9.33, 2.63], [1.34, 0.96, 11.22], [2.24, 6.13, 11.06], [11.4, 7.44, 6.71], [2.22, 2.28, 1.72], [11.44, 5.4, 10.06], [6.92, 5.96, 6.44], [10.54, 11.51, 3.66], [9.27, 7.03, 5.29], [9.69, 4.49, 11.35], [8.79, 1.83, 2.94], [5.77, 0.11, 4.22], [8.39, 10.61, 7.84], [2.48, 3.48, 4.02], [1.49, 9.42, 7.36], [3.81, 10.78, 6.06], [11.43, 0.48, 7.19], [10.02, 9.56, 5.83], [1.4, 7.05, 1.8], [1.11, 7.47, 9.06], [10.48, 2.35, 4.84], [7.2, 4.11, 0.39], [9.04, 8.06, 7.78], [1.74, 2.03, 6.19], [4.92, 4.0, 10.73], [7.28, 9.8, 5.35], [4.66, 3.09, 2.48], [2.36, 6.89, 6.8], [3.12, 4.38, 6.32], [0.29, 4.86, 0.8]], "Si": [[3.12, 3.36, 2.49], [3.08, 5.53, 7.5], [0.57, 1.86, 7.39], [8.34, 5.35, 0.21], [6.58, 10.28, 3.92], [8.08, 9.18, 8.66], [1.99, 0.8, 1.13], [1.3, 6.01, 9.72], [11.15, 10.9, 2.26], [4.69, 8.15, 2.7], [1.33, 2.38, 10.36], [9.91, 8.03, 6.39], [6.48, 3.33, 10.66], [2.88, 2.96, 5.52], [10.6, 3.68, 5.8], [9.57, 1.17, 4.15], [1.21, 7.9, 7.49], [3.34, 9.88, 0.62], [1.67, 5.67, 0.95]]}}, "density": {"method": "The volume that VASP's r²SCAN+rVV10 gave after the learned potential's quench.", "known_error": "It was 4% from the measured density (root mean square) in 45 oxide glasses and dense films.", "g_per_cm3": 3.71}, "thermal_conductivity": {"method": "Calculated by the harmonic theory of Allen and Feldman, in r²SCAN+rVV10 without spin, by our plane-wave PAW DFT code. That relaxed the cell's atoms again at its volume, to 0.003 eV/Å, and found its force constants by perturbation theory, at 500 eV and Γ. They were interpolated to 4×4×4 wavevectors, with the long-ranged forces of the Born charges. A mode's diffusivity sums its couplings to the others by the heat flux, and we gave that sum's delta function a Gaussian's standard deviation of 1.3 meV, which is four spacings of the lower half of the modes. The modes have Bose–Einstein statistics, and the structure is frozen at every temperature. Anharmonicity, the long free paths of sound waves, any electrons' heat and a film's interfaces are left out.", "known_error": "It usually reads low, and it failed its check on films. For about 55 bulk oxide glasses at room temperature, it gave a median 0.8 of the measured value, and 0.65 to 1.1 for eight in ten. About a quarter of those were measured as diffusivities, which we multiplied by our own heat capacities. For 19 oxide and nitride films the median was 0.8 too, but that range was 0.5 to 1.6, and it predicted the changes between one laboratory's films no better than assuming none. In–Zn and In–Ga–Zn oxides read 0.45 to 0.75, and no oxide of Hf or Zr could be checked. Other temperatures are nearly unchecked, and the cold values can be much lower still, as Si₃N₄'s was at 100 K.", "at_300_k_w_per_m_k": 0.514, "along_x_y_and_z_at_300_k_w_per_m_k": [0.447, 0.529, 0.565], "by_temperature_w_per_m_k": {"100 K": 0.31, "150 K": 0.392, "200 K": 0.446, "250 K": 0.485, "300 K": 0.514, "400 K": 0.554, "500 K": 0.58, "600 K": 0.596}}, "dielectric_response": {"method": "Perturbation theory in r²SCAN+rVV10 by our DFT code, on a shifted 2×2×2 mesh, with the ions' part from the harmonic modes at Γ. One soft mode can dominate that part in a cell.", "known_error": "These weren't themselves checked against measurements. In 356 oxide cells both constants were a median 2% above those of a method in VASP, whose static constant erred by about 25% against measured oxides. That one was 1.6 to 1.8 times too high for five of nine films with much La or Zr, and only 0.4 to 0.6 of the four highest measured constants, those of Nb₂O₅, SrTa₂O₆, LaLuO₃ and a bismuth borate.", "electronic_dielectric_constant": 2.63, "static_dielectric_constant": 7.81, "mean_born_charges_e": {"B": 2.36, "Ba": 2.61, "Ge": 3.04, "O": -1.77, "Si": 3.15}}, "run_times": ["r²SCAN+rVV10 relaxation, perturbation theory with a field and Allen–Feldman sums in our DFT code (98 atoms): 421 s on 16 vCPUs (AMD EPYC)."]}